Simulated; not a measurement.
{"formula": "ZrO2", "space_group": "Pca2_1", "property": "electric field gradients and quadrupole couplings", "method": {"name": "r²SCAN", "program": "dft", "known_error": "In our tests on 74 crystals, 83 quadrupole couplings of various elements lay typically 10% from the measured ones, and within 25% four times in five, though small ones can be far off."}, "notes": ["The gradients are for atoms at rest. Vzz is the tensor's principal value of largest size. A coupling is the size of eQVzz/h, for the isotope's tabulated quadrupole moment Q (Stone, IAEA, INDC(NDS)-0833, 2021). A site's number counts its element's sites in the structure's order.", "The remaining notes are on the crystal's structure and ground state.", "The gap in r²SCAN is typically 20 to 30% too narrow, by our tests."], "caution": "Some of these results are doubtful; see the notes after them.", "structure": {"cell": {"a": 5.287, "b": 5.073, "c": 5.098}, "sites": [["Zr", "4a", 0.0306, 0.2335, 0], ["O", "4a", 0.1341, 0.4322, 0.3584], ["O", "4a", 0.2294, 0.9636, 0.7512]], "relaxed_in": "r²SCAN", "starting_structure": "a calculated one from the Materials Project"}, "values": {"sites": {"Zr": {"Vzz_1e21_V_per_m2": -4.24, "asymmetry": 0.93, "isotope": "91Zr", "quadrupole_coupling_size_MHz": 18.1, "highest_NQR_line_MHz": 4.83}, "O1": {"Vzz_1e21_V_per_m2": -2.57, "asymmetry": 0.64, "Vzz_axis": "at 79° to its shortest bond (to Zr)", "isotope": "17O", "quadrupole_coupling_size_MHz": 1.59, "highest_NQR_line_MHz": 0.447}, "O2": {"Vzz_1e21_V_per_m2": 2.13, "asymmetry": 0.16, "Vzz_axis": "at 77° to its shortest bond (to Zr)", "isotope": "17O", "quadrupole_coupling_size_MHz": 1.32, "highest_NQR_line_MHz": 0.394}}}, "ground_state": {"method": "r²SCAN", "program": "dft", "energy_above_hull_meV_per_atom": 17, "magnetic_order": "none"}, "notes_on_the_results": {"notes": ["By Löwdin's projections, O1's p orbital along the axis of Vzz holds 1.72 electrons, and the two across it 1.64 each on average; O2's p orbital along the axis of Vzz holds 1.65 electrons, and the two across it 1.68 each on average. These counts move charge from anions to cations, so they compare only between sites with like neighbours, and to about 0.03 electron. So small an imbalance says little about the gradient.", "Where the asymmetry is near 1, Vzz's sign and axis say little.", "The remaining notes are on the crystal's structure and ground state.", "The crystal lies 17 meV per atom above another structure of this formula, a measured one (COD 2300296) in space group P2_1/c."]}, "run_times": {"this_property": ["r²SCAN single point with electric field gradients (12 atoms, 300 k-points): 10 s on 4 vCPUs (AMD EPYC).", "r²SCAN single point (12 atoms, 300 k-points): 13 s on 4 vCPUs (AMD EPYC).", "Together these used 92 vCPU-seconds."]}}